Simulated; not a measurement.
{"formula": "GaAl2N3", "space_group": "Cc", "property": "point defect", "of": {"defect": "interstitial Al"}, "method": {"name": "r²SCAN supercell at one k-point, searched from several starting structures in PBEsol, corrected for its size, and set against HSE06's band edges", "program": "VASP 6.6.1, with our DFT code for the band edges and the permittivity, and pydefect 0.10.1 for the correction"}, "notes": ["Charges from +3 to −1 were calculated, in a supercell of 96 atoms whose images lie 10.8 Å apart. There, at one mean-value k-point, away from Γ, VASP relaxed twelve defect structures with PBEsol, and then, with r²SCAN, the best at each charge that the defect held. A relaxation stops, often at its first step in the second functional, once it is predicted to gain under 4 meV more in the first or 8 meV in the second, and that gain is counted. One that runs out of steps may have up to 50 meV left. The size correction (after Kumagai and Oba) uses a static permittivity of 8.5 to 8.6 by axis.", "The remaining notes are on the crystal's structure and ground state.", "The gap in r²SCAN is typically 20 to 30% too narrow, by our tests."], "caution": "Some of these results are doubtful; see the notes after them.", "structure": {"cell": {"a": 5.403, "b": 9.359, "c": 5.404, "beta": 109.48}, "sites": [["Ga", "4a", 0, 0.0844, 0], ["Al", "4a", 0, 0.2512, 0.4998], ["Al", "4a", 0.4993, 0.0831, 0.4998], ["N", "4a", 0.3692, 0.4123, 0.118], ["N", "4a", 0.3716, 0.245, 0.6281], ["N", "4a", 0.3837, 0.083, 0.1286]], "relaxed_in": "r²SCAN", "starting_structure": "a calculated one from the Alexandria database"}, "values": {"host_band_gap_eV": 4.57, "stable_charges": [3, 1, 0], "transition_levels": [{"charges": "+3/+1", "above_valence_band_eV": 3.47, "below_conduction_band_eV": 1.1}, {"charges": "+1/0", "above_valence_band_eV": 4.16, "below_conduction_band_eV": 0.41}], "formation_energy_with_fermi_level_at_valence_band_top_eV": {"+3": -1.18, "+2": 2.44, "+1": 5.76, "0": 9.92, "-1": 14.59}, "formation_energy_with_fermi_level_in_mid_gap_eV": 5.67, "growth_for_these_energies": {"favours_the_defect": "most", "chemical_potentials_from_elements_at_0_K_eV": {"Al": -1.96}, "in_equilibrium_with": ["the phases into which the crystal would decompose, in its place", "elemental Ga", "solid AlN from the Materials Project", "solid GaN from the Materials Project"]}, "opposite_growth": {"chemical_potentials_from_elements_at_0_K_eV": {"Al": -2.23}, "in_equilibrium_with": ["the phases into which the crystal would decompose, in its place", "N₂ gas at 1000 K and 1 bar", "solid AlN from the Materials Project"], "adds_to_formation_energy_eV": 0.28}, "unpaired_electrons": {"+3": 0, "+1": 0, "0": 1}, "capture_of_a_carrier": {"charge_before": 1, "captures": "hole", "zero_phonon_line_eV": 3.32, "relaxation_energy_eV": 0.9, "mean_phonon_energy_meV": 71, "huang_rhys_factor": 12.6, "classical_barrier_to_nonradiative_capture_eV": 1.64, "emission_peak_if_radiative_eV": 2.43, "emission_width_at_300_K_eV": 0.63}}, "ground_state": {"method": "r²SCAN", "program": "our DFT code", "energy_above_hull_meV_per_atom": 18, "magnetic_order": "none"}, "notes_on_the_results": {"notes": ["Aligned by the mean electrostatic potential, HSE06's valence-band top lies 0.64 eV below r²SCAN's, and its conduction-band bottom 0.06 eV above r²SCAN's, whose gap is 3.87 eV with the supercell's settings. Unless it is said below, a deep level stays put while those edges move, so its depth changes by that edge's shift.", "The level (+3/+1) takes more than one electron at once (negative U), and there the charge +2 lies 0.15 eV higher. No negative state was found to be stable in the gap (though the crossing (0/−1) lies only 0.11 eV inside the conduction band).", "At a charge of +3, it has 4 N at 1.82 Å. At a charge of +1, it has 4 N at 1.89 to 2.01 Å and 1 Ga at 2.22 Å. At a charge of 0, with one unpaired electron and 39% of the atoms' spin on one Ga, it has 4 N at 1.87 to 2.10 Å and 1 Ga at 2.24 Å.", "At a charge of −1 it or the atoms near it can rearrange, but the best such structure that was found misses being stable by 0.11 eV where it comes nearest: it has 4 N at 1.83 Å, and 2 Ga atoms have moved 0.7 Å away from it.", "These energies put the crystal 18 meV per atom above its competing phases of other formulas, which is within the functional's error, so it is taken as level with them, which narrows the chemical potentials' range or fixes them. From its element at 0 K, whatever else that would form, it costs 1.96 eV less.", "At a charge of +1 the defect can capture a hole from the valence-band top, which frees 3.32 eV. The atoms then move, by 3.0 amu^½ Å in mass-weighted distance, and give 0.90 eV to phonons, so the emission peaks at 2.43 eV. Of that relaxation, 0.16 eV is the correction for the cell's size, mostly for the ions' polarisation beyond it. The motion and its forces are only those within the cell. By the forces that set off that motion, the phonons' mean energy is 71 meV, and so the Huang–Rhys factor is 13. That makes the band 0.60 eV wide at half its height in the cold, and 0.63 eV at 300 K. The two states' parabolas cross 1.6 eV up, which is the classical barrier to capture without light. Any error in HSE06's gap passes into these energies. This capture is at the level (+2/+1), 3.32 eV above the valence-band top and 1.24 eV below the conduction-band bottom. That isn't among the levels above, since the state at a charge of +2 misses being stable by 0.15 eV where it comes nearest. In that state, with one unpaired electron and 71% of the atoms' spin on one Ga and three N, it has 4 N at 1.87 Å. Stiff modes rule the phonons' mean energy, so the Huang–Rhys factor is a lower bound. In our tests in GaN, this method's emission peaks were 0.15 to 0.9 eV too low.", "N₂ is taken as no richer than at 1000 K and 1 bar, and all else is at 0 K. With the Fermi level less than 0.39 eV above the valence-band top its energy is below zero, so it would form until it had pushed the Fermi level back.", "The size correction reaches 2.5 eV, so the energy at a charge of +3 is less sure. Each charge's spin was chosen at a k-point that splits degenerate levels, and in PBEsol unless another came close there, so a higher one may be the true one. Only its likeliest places were calculated, so a lower one may have been missed. Only the nearest neighbours are listed, so longer bonds may be left out. HSE06 often makes so wide a gap too narrow, by a few tenths of an eV or, in the widest, by over 2 eV, so levels may lie further from one edge or both than is given, and one just inside the true gap may be missed. The edges' error also passes into the formation energies of charged states, and of those with a shallow or localised carrier.", "The remaining notes are on the crystal's structure and ground state.", "Another structure of this formula, one from the Materials Project in space group Cm, lies 12 meV per atom below the crystal."], "on_the_method": {"known_error": "This sort of defect wasn't checked systematically, but donors' levels deeper than 0.1 eV were 0.4 eV from measured ones on average, and anion vacancies' 0.6 eV; formation energies were 0.5 eV off for Schottky and Frenkel pairs, nearly all in halides, and a like calculation of neutral oxygen vacancies was 0.8 eV off."}}, "run_times": {"this_property": ["Our DFT code, r²SCAN single point (12 atoms, 80 k-points): 8 s on 4 vCPUs (AMD EPYC).", "Our DFT code, HSE06 single point with band energies (12 atoms, 36 k-points, bands at 1 k-point): 21 s on 16 vCPUs (AMD EPYC).", "Our DFT code, r²SCAN single point with band energies (12 atoms, 135 k-points, bands at 4 k-points): 12 s on 4 vCPUs (AMD EPYC).", "Our DFT code, r²SCAN DFPT Γ-point phonons, permittivity and Born charges with their ground state (12 atoms, 80 k-points, further k-points of its own for the field's response): 26 s on 16 vCPUs (AMD EPYC).", "pydefect, finite-size charge corrections, 16 runs: 2 to 6 s each on 4 vCPUs, summing to 41 s.", "Its runs, timed or not, include those on the perfect crystal, and any on an element, but not those behind its hull of competing phases."]}}